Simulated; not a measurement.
{"formula": "Sr3IrN3", "space_group": "P6_3/m", "property": "orbital make-up of the electronic states", "method": {"name": "r²SCAN, with Löwdin's projections of the states", "program": "our DFT code", "known_error": "In our tests on 61 crystals, our DFT code and VASP agreed within 0.05 eV on a centre and 1 point on a share nine times in ten, but another choice of orbitals often changes a share by 10 to 60% of itself, and typically moves a centre by 0.1 eV, or by 0.3 for an early metal's d and 0.7 for a metal's p."}, "notes": ["Our DFT code projects the states on free atoms' orbitals, made orthogonal by Löwdin's method, and our own script averages over energy, so counts and shares are approximate.", "A shell's centre is the mean energy of the middle 80% of its filled states, over all its element's atoms, and its marks are the means around their 10% and 90% points. Its count includes its share of the bonds, so a formally empty shell has one too.", "What a shell has below the lowest energy that is counted, as in the 2s bands of N, O and F, is left out, so its count can be short.", "Energies are from the Fermi level, and states are counted down to −12 eV. A shell may have gaps between its marks, so its centre is a mean and needn't be a level. Weight in a distant band can pull a mark far out, and the centre too.", "Densities of states are of both spins, and are converged to about 5%, except beside narrow peaks and in dips. Those at the Fermi level are averaged over about 0.1 eV, so beside a steep edge they take in its tail.", "The rest of the states lies in shells that aren't named, such as most elements' outer s, or in no orbital, as between the atoms. Most metals' empty p shells aren't projected on, so their neighbours' counts and shares take in part of that weight.", "The empty d shell of Sr is projected on for the shares, and not for the counts.", "The d shell of Sr is wide enough to take in part of the neighbours' states, so its weight at the Fermi level can be too high.", "These states are calculated without spin–orbit coupling, which would split Ir 5d.", "The remaining notes are on the crystal's structure and ground state.", "r²SCAN can give a metal moments that are too large, or that the real one lacks, and can choose the wrong order."], "values": {"filled_shells": {"Ir 5d": {"electrons_per_atom": 7.1, "centre_eV": -4.25, "lower_mark_eV": -6.0, "upper_mark_eV": -0.5}, "N 2p": {"electrons_per_atom": 4.4, "centre_eV": -3.59, "lower_mark_eV": -5.7, "upper_mark_eV": -1.1}}, "states_at_the_fermi_level_per_eV_per_atom": 0.47, "mean_states_per_eV_per_atom_in_ranges_from_the_fermi_level": {"−1.5 to 0 eV": 0.38, "−0.3 to 0 eV": 0.64, "0 to 0.3 eV": 0.38, "0 to 1.5 eV": 0.39}, "shares_at_the_fermi_level_percent": {"N 2p": 38, "Sr 4d": 27, "Ir 5d": 27, "the rest": 8}, "states_at_the_fermi_level_per_eV_per_atom_of_its_element": {"Sr 4d": 0.29, "Ir 5d": 0.88, "N 2p": 0.41}}, "structure": {"cell": {"a": 7.696, "c": 5.294}, "sites": [["Sr", "6h", 0.3623, 0.0973, 0.25], ["Ir", "2c", "1/3", "2/3", 0.25], ["N", "6h", 0.1059, 0.6992, 0.25]], "relaxed_in": "r²SCAN", "starting_structure": "a calculated one from the Materials Project"}, "ground_state": {"method": "r²SCAN", "program": "our DFT code", "energy_above_hull_meV_per_atom": 40, "magnetic_order": "ferromagnetic"}, "notes_on_the_results": {"notes": ["Within 1.5 eV of the Fermi level the density of states, per eV and atom and averaged over about 0.1 eV, is highest (0.90) at −0.35 eV. It stays above half of that from −0.83 to +0.03 eV. Unaveraged, it is under 0.002, as in a gap or a very light band, from about −2.27 to −0.87 eV."]}, "run_times": {"this_property": ["Our DFT code, r²SCAN single point with density of states, 2 runs (14 atoms, 252 k-points, 1,300-point k-mesh for the density of states, spin-polarised): 6.5 to 7.8 min each on 16 vCPUs (AMD EPYC).", "Of these, the runs added for the analysis of the shells (methods run: r²SCAN) used 2.1 vCPU-hours.", "Of these, the runs added for the analysis of the Fermi level (methods run: r²SCAN) used 1.7 vCPU-hours.", "A calculation may also rest on runs that weren't added for it."]}}